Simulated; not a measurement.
{"formula": "SnW(PO4)2", "space_group": "C2/m", "property": "Bader charges", "method": {"name": "r²SCAN+U (U = 3 eV on W), with Bader's analysis of the density", "program": "our DFT code", "known_error": "In our tests on over 100 crystals, our DFT code's and VASP's mean charges of an element differed by 0.01 e in the median, and by about 0.3 e at most, in perchlorates, where our DFT code's match a calculation with all the electrons."}, "notes": ["Sites are numbered by element in the order of the structure's list, and are given only where an element's atoms differ by 0.05 e or more.", "A Bader charge is not an oxidation state: in a salt it's usually smaller, and in an alloy it also counts how the atoms share the space.", "Our own script averages the atoms' charges, and gives any maximum of the density on a bond between two like atoms of a non-metal or metalloid to those atoms.", "The values leave out spin–orbit coupling.", "The remaining notes are on the crystal's structure and ground state.", "The gap in r²SCAN+U may be too narrow, but a U on Mo or W can also open a gap in a crystal that is really a metal.", "The magnetic orders were compared without spin–orbit coupling, which is strong on W, and can change which is lowest.", "r²SCAN+U can choose the wrong magnetic order, or give one to a crystal that really has none."], "caution": "The crystal's structure or ground state is in some doubt; see the notes after the results.", "structure": {"cell": {"a": 8.071, "b": 5.328, "c": 7.459, "beta": 92.21}, "sites": [["Sn", "2a", 0, 0, 0], ["W", "2c", 0, 0, 0.5], ["P", "4i", 0.364, 0, 0.7217], ["O", "4i", 0.24, 0, 0.5588], ["O", "4i", 0.2903, 0, 0.9039], ["O", "8j", 0.0269, 0.2614, 0.2983]], "relaxed_in": "r²SCAN+U (U = 3 eV on W)", "starting_structure": "a calculated one from the Alexandria database"}, "values": {"mean_charges_e": {"Sn": 1.62, "W": 2.64, "P": 3.88, "O": -1.5}, "charges_of_unlike_sites_e": {"O1": -1.47, "O2": -1.54, "O3": -1.5}, "mean_basin_volumes_Å3": {"Sn": 20.6, "W": 11.1, "P": 2.9, "O": 15.2}}, "ground_state": {"method": "r²SCAN+U", "program": "our DFT code", "energy_above_hull_meV_per_atom": 39, "magnetic_order": "antiferromagnetic"}, "notes_on_the_results": {"notes": ["The remaining notes are on the crystal's structure and ground state.", "The lowest calculated mixture of competing phases rests on the fitted energy of W, with which that metal's compounds are usually off by 0.1 eV for each of its atoms, and seldom by over 0.3. Alloys and other metal-rich compounds of W are left out in r²SCAN+U, and one of them might lower the mixture."]}, "run_times": {"this_property": ["Our DFT code, r²SCAN+U single point with Bader charges (24 atoms, 128 k-points, spin-polarised): 44 s on 16 vCPUs (AMD EPYC)."]}}